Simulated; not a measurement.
{"film": "amorphous Ga₂O₃", "guest": "Cd", "method": "Plane-wave PAW DFT in our DFT code, at Γ, in fixed periodic cells with one added atom of the guest. Many starts were proposed by a learned potential, and r²SCAN found every structure here, with a cutoff of 330 eV, coarse grids and a held total spin. Energies are single points at those structures, with a free spin and the program's search for lower electronic states, in r²SCAN, r²SCAN+rVV10 and PBEsol at 570 eV, and in HSE06 and DD-PBE0 at 510 eV. (The cutoffs are smooth, and the program's warnings quote their upper ends, 10% higher.) Another method may prefer another site, spin or path than r²SCAN's. DD-PBE0 is PBE0 with 1/ε∞ of exact exchange, here 0.29. A full shell with a wide gap was tested for a magnetic state only in r²SCAN. There is no spin–orbit coupling, and no thermal or zero-point term. A cell's highest filled and lowest empty Kohn–Sham levels are given where they lie at the guest, shifted for its images, which can put them outside the gap.", "cells": "The film is modelled by 6 periodic cells, with no surface, which were chosen from 8 for a low energy and a wide gap. First the learned potential PET-MAD-S 1.6 quenched them from the melt at a median rate of about 50 K/ps, with springs to keep hot anions from pairing. r²SCAN, in an earlier build of our DFT code, then aged each by keeping whichever of over 100 local disturbances lowered it, and r²SCAN+rVV10 relaxed it to zero stress. This record uses 2 of them.", "check_against_measurements": "We found no measured energy of solution or charge level to check these against. Ten ions' bonds in silica, two silicate glasses and As₂Se₃ were a mean of 3.7% from those in X-ray absorption, and mostly too long, which missed our mark of 3%. The measured ions have compensating charges nearby, which these lack, and six are in a glass of another composition.", "known_errors": "Cells scatter by a median 0.14 eV, and in 10 trials another seed's first search moved the stablest energy by a mean of 0.15 eV (each about 6% of a typical one), and at worst by 0.65 eV. In cells four times as large, 9 energies at charge +1 moved by a mean of 0.02 eV (about 1%), 16 at +2 by 0.10 eV (2%), and 10 at higher charges by 0.25 eV (5%), and at worst by 0.53 eV. About a tenth of charged sites have a potential that is centred away from the guest, and can be further off. VASP's r²SCAN, at the same structures, differed from 21 energies of solution by a mean of 0.04 eV (1.5%). A search twice as hard found a site over 0.1 eV lower for 16 of 81 charges, and ended that much higher for 3. Real films have rarer and deeper sites, and other defects, than a few small cells do, and their density may differ.", "film_alone": {"atoms_in_a_cell": {"Ga": 42, "O": 63}, "density_g_per_cm3": 5.33, "r²SCAN_permittivity_at_Γ_as_a_median_of_three_cells": {"static": 11.27, "optical": 3.47}, "gap_at_Γ_eV": {"r²SCAN": 2.6, "r²SCAN+rVV10": 2.55, "PBEsol": 1.95, "HSE06": 3.78, "DD-PBE0": 4.93}}, "definitions": "An energy of solution is that of moving one atom from its own crystal (hcp Cd, relaxed in each semilocal method on a dense mesh), or from the vacuum, to the lowest site found in a cell. Any electrons go to or from the middle of that method's gap. A real contact sets another Fermi level, and each eV higher adds the charge × 1 eV, so a negative energy needn't mean that the metal dissolves. A charge is the whole cell's, and needn't be the guest's oxidation state. Its images are corrected by Kumagai and Oba's scheme. Charges from 0 to +2 were tried. A learned potential relaxed over 100 starts in a cell, in its voids and its bonds, and at each charge r²SCAN relaxed the lowest few and some others. In cell 1 r²SCAN also started from low sites found there for Sn, Pt and Cu. In cell 2 r²SCAN also started from low sites found there for Mn, Rh and Au. The guest replaces no atom, so a slow reaction with the film could end lower. A charge has values only if r²SCAN leaves no loose electron, hole or spin in the film in at least half of the cells, though the film's own bonds may take up or give a pair of electrons. A level under 0 or over the gap lies in a band. Two of the film's atoms count as bonded up to 0.33 Å over their covalent radii's sum, unless both are Si, Ge, B or P and they share two or more N, O or C neighbours. A bond is listed as broken or made only if their distance also changes by over 0.5 Å, and a metal's contacts with metals, Si or Ge aren't listed.", "stablest_charge_at_mid-gap": {"r²SCAN": "+2", "r²SCAN+rVV10": "+2", "PBEsol": "+2", "HSE06": "+2", "DD-PBE0": "+2"}, "its_mean_energy_of_solution_eV": {"from_its_crystal": {"r²SCAN": -2.15, "r²SCAN+rVV10": -2.37, "PBEsol": -2.01}, "from_the_free_atom": {"r²SCAN": -3.22, "r²SCAN+rVV10": -3.7, "PBEsol": -3.2, "HSE06": -3.25, "DD-PBE0": -3.52}}, "methods_agree_on": {"the_sign_from_its_crystal": true, "the_sign_from_the_free_atom": true}, "by_charge": {"+2": {"mean_from_its_crystal_eV": {"r²SCAN": -2.15, "r²SCAN+rVV10": -2.37, "PBEsol": -2.01}, "mean_from_the_free_atom_eV": {"r²SCAN": -3.22, "r²SCAN+rVV10": -3.7, "PBEsol": -3.2, "HSE06": -3.25, "DD-PBE0": -3.52}, "r²SCAN_lowest_sites": {"cell 1": {"from_its_crystal_eV": -2.03, "charge_correction_in_that_eV": 0.54, "film's_bonds_changed": {"broken": {"Ga–O": 2}, "made": {"Ga–O": 2}}, "neighbours_Å": "O 2.10, O 2.22, O 2.25, O 2.27", "guest's_Bader_charge_e": 1.31, "cell's_moment_μB": 0, "atoms_within_3.6_Å_of_the_guest_xyz": "O 0.00 0.04 -2.10; O 0.09 -1.69 1.44; O 2.07 0.47 0.74; O -0.42 1.26 1.84; Ga 2.00 -1.06 1.90; O -0.77 -2.72 -0.91; Ga 1.53 1.79 1.92; O 0.56 2.82 -1.57; O -3.16 0.92 0.37; Ga -1.59 -0.62 -2.87; Ga -2.25 1.56 1.94; Ga 1.68 -0.50 -2.95; Ga -1.80 -2.12 2.12; Ga -0.42 0.14 3.49; O -2.96 -1.87 0.61; O 1.51 0.25 3.23; Ga 0.10 -3.51 0.68; O -2.21 -0.34 2.80"}, "cell 2": {"from_its_crystal_eV": -2.27, "charge_correction_in_that_eV": 0.31, "film's_bonds_changed": {"broken": {"Ga–O": 18}, "made": {"Ga–O": 17}}, "neighbours_Å": "O 2.13, O 2.17, O 2.20, O 2.27", "guest's_Bader_charge_e": 1.32, "cell's_moment_μB": 0, "atoms_within_3.6_Å_of_the_guest_xyz": "O -1.41 -0.69 1.43; O 1.81 -1.18 0.21; O 0.68 1.94 0.78; O -1.03 -0.34 -1.99; Ga -1.76 1.39 -1.81; O -0.22 2.36 -1.68; O -2.56 1.67 -0.20; Ga 1.86 1.41 2.04; O 1.55 -0.21 2.78; Ga -3.17 -0.02 0.79; Ga 2.55 -1.70 -1.38; Ga 2.15 -1.80 1.94; O -3.25 -1.08 -0.78"}}}}, "charges_with_no_value": {"0": "In r²SCAN an electron lies in the film, away from the guest, in most or all of the cells.", "+1": "In r²SCAN an electron lies in the film, away from the guest, in most or all of the cells."}, "run_times": ["the guest's starting places, by geometry alone, 2 runs: 6 to 7 s each on 4 vCPUs (AMD EPYC 9755).", "relaxations with a learned potential, and not DFT, 12 runs (106 atoms): 6 to 20 s each on one shared H100.", "relaxations at each charge, in r²SCAN at the searches' cutoff, in our DFT code, 2 runs (106 atoms): 32 s each on one H100.", "relaxations at each charge, in r²SCAN at the searches' cutoff, in our DFT code, 3 runs (106 atoms): 1 to 217 s each on 4 vCPUs (AMD EPYC 9755).", "single points in r²SCAN, then r²SCAN+rVV10, then PBEsol, with the search for lower states, in our DFT code, 4 runs (105 to 106 atoms): 54 to 90 s each on 8 vCPUs (AMD EPYC, AMD EPYC 9755).", "single points in HSE06, then DD-PBE0, with the search for lower states, in our DFT code, 2 runs (105 atoms): 13 s each on one H200.", "relaxations of the film with the guest taken out, in r²SCAN at the searches' cutoff, in our DFT code, 3 runs (105 atoms): 46 to 170 s each on 4 vCPUs (AMD EPYC 9755).", "single points in r²SCAN, with the search for lower states, in our DFT code, 3 runs (105 atoms): 50 to 131 s each on 8 vCPUs (AMD EPYC 9755).", "single points in HSE06, then DD-PBE0, with the search for lower states, in our DFT code, 2 runs (106 atoms): 21 to 23 s each on one H100.", "the free atom in r²SCAN, in our DFT code (1 atoms): 21 s on 8 vCPUs (AMD EPYC).", "the free atom in r²SCAN+rVV10, in our DFT code (1 atoms): 33 s on 8 vCPUs (AMD EPYC).", "the free atom in PBEsol, in our DFT code (1 atoms): 8 s on 8 vCPUs (AMD EPYC).", "the free atom in HSE06, in our DFT code (1 atoms): 29 s on 8 vCPUs (AMD EPYC).", "the free atom in DD-PBE0, in our DFT code (1 atoms): 69 s on 8 vCPUs (AMD EPYC 9755).", "the guest's own crystal, relaxed in r²SCAN, in our DFT code (2 atoms): 21 s on 8 vCPUs (AMD EPYC).", "the guest's own crystal, relaxed in r²SCAN+rVV10, in our DFT code (2 atoms): 26 s on 8 vCPUs (AMD EPYC).", "the guest's own crystal, relaxed in PBEsol, in our DFT code (2 atoms): 16 s on 8 vCPUs (AMD EPYC)."]}